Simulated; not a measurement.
{"material": "V₂AlC on β-Ga₂O₃(100)", "family": "contacts to zinc oxide and gallium oxide", "design": {"semiconductor": "beta-Ga2O3", "face": "(100)", "contact": "V2AlC"}, "name": "V₂AlC on β-Ga₂O₃(100)", "semiconductor": "beta-Ga2O3", "semiconductor_face": "(100)", "contact": "V2AlC", "contact_structure": "MAX phase", "contact_space_group": "P6_3/mmc", "spin": "none, so any magnetic order is left out", "terminating_element": null, "segregated_element": null, "method": "Periodic cells of alternating semiconductor and contact, each with two interfaces and its own orientation of the contact, which takes the strain. The learned potential PET-MAD chose each cell's endings and arrangement. The DFT code then relaxed all but the semiconductor's middle in r²SCAN (PAW, 480 eV). A barrier joins r²SCAN's Fermi level to the bulk's HSE06 band edges through the electrostatic potential in that middle. It and the interface energy are means of the cell's two interfaces. The interface energy is against the bulk semiconductor and the strained contact, whose strain energy is the learned potential's, at the chemical potentials given, which are in the middle of any range that is left free, and against the pure element for any added atoms. That with no reservoir has each cell at the potentials that favour it least, of those that the two crystals allow. A relaxation has settled once its forces are under 0.12 eV/Å and the next step promises under 0.03 eV, or once they are under 0.35 eV/Å and two steps have gained under 0.03 eV.", "check_against_measurements": {"summary": "This method failed its comparison with measurements on such contacts. Against published electron barriers of 28 contacts on ZnO and β-Ga₂O₃, it was 0.57 eV off (root mean square), and 0.28 eV too low on average. The difference between two contacts was 0.75 eV off, which is worse than the 0.25 eV of predicting none, as it makes barriers vary with the metal far more than measured ones do. Compounds and interface energies are unchecked. That comparison came before the search was made to favour stoichiometric faces, and a rerun of most of its cases was still worse than predicting none. The calculated gaps of ZnO and β-Ga₂O₃ are only 2.50 and 4.19 eV, against a measured 3.35 (as quoted in Allen's thesis, University of Canterbury, 2008) and 4.88 (as quoted by Mock et al., Physical Review B 96, 245205, 2017), so hole barriers are probably too low. So these values are this method's, and aren't known to be a real contact's.", "properties": {}}, "notes": ["every interface is clean and at 0 K; the search lets the outer 3 to 4 Å of each crystal mix, which for a reactive metal can take up most or all of the contact, as that may be only 11 Å thick", "the search is short and can miss the lowest arrangement, and the barriers have no image lowering or band bending", "the k-mesh is shifted to leave out the zone's centre, so states at a band's very edge aren't sampled; a negative barrier means that the Fermi level lies in the band, and its size is rough", "in choosing the cells, any more or less O than a stoichiometric face has was priced at whichever end of the semiconductor's range of chemical potentials favours it least"], "caution": "Some of these results are doubtful; see the notes after them.", "electron_barrier_eV": 0.04, "hole_barrier_eV": 4.14, "hse06_band_gap_eV": 4.19, "interface_energy_J_per_m2": -0.62, "interface_energy_with_no_reservoir_J_per_m2": 1.7, "values_are": "means over the cells", "cells_without_a_result": 0, "barrier_standard_error_eV": 0.27, "barrier_standard_error_is": "from the 0.27 eV by which such a contact's cells usually scatter", "chemical_potentials_against_the_elements_eV": {"Ga": -2.61, "O": -1.74, "V": -0.41, "Al": -0.82, "C": -0.82}, "cells": [{"contact_face": "(0001)", "contact_strains_percent": [5.2, -6.9], "area_angstrom2": 70.6, "formula": "C40Al31Ga65O105V80", "electron_barrier_eV": 0.04, "hole_barrier_eV": 4.14, "interface_energy_J_per_m2": -0.62, "rough_electron_barriers_at_the_semiconductors_upper_and_lower_faces_from_the_field_in_its_middle_eV": [0.11, -0.02], "k_mesh": [6, 2, 1], "largest_force_eV_per_angstrom": 0.183, "relaxation_settled": true, "thickest_mixed_layer_angstrom": 1.1, "contact_atoms": 151, "contact_atoms_over_3.6_angstrom_from_the_semiconductors": 95, "structure_from_the_learned_potential": {"lattice_angstrom": [[0.0, 5.808, 0.0], [-12.153, 0.0, 0.0], [-4.432, 1.323, 50.881]], "species": ["V", "V", "V", "V", "V", "V", "V", "V", "V", "V", "C", "C", "C", "C", "C", "C", "C", "C", "C", "C", "V", "V", "V", "V", "V", "V", "V", "V", "V", "V", "O", "O", "O", "O", "O", "O", "O", "Ga", "Ga", "Al", "Ga", "Ga", "Ga", "O", "O", "O", "O", "O", "O", "O", "O", "Ga", "Ga", "Ga", "Ga", "Ga", "Ga", "O", "Ga", "O", "Ga", "O", "O", "O", "O", "O", "O", "O", "O", "O", "O", "O", "O", "O", "O", "Ga", "Ga", "Ga", "Ga", "Ga", "Ga", "Ga", "Ga", "O", "O", "O", "O", "O", "O", "O", "O", "Ga", "Ga", "Ga", "Ga", "Ga", "Ga", "Ga", "Ga", "O", "O", "O", "O", "O", "O", "O", "O", "O", "O", "O", "O", "O", "O", "O", "O", "Ga", "Ga", "Ga", "Ga", "Ga", "Ga", "Ga", "Ga", "O", "O", "O", "O", "O", "O", "O", "O", "Ga", "Ga", "Ga", "Ga", "Ga", "Ga", "Ga", "Ga", "O", "O", "O", "O", "O", "O", "O", "O", "O", "O", "O", "O", "O", "O", "O", "O", "Ga", "Ga", "Ga", "Ga", "Ga", "Ga", "Ga", "Ga", "O", "O", "O", "O", "O", "O", "O", "O", "Ga", "Ga", "Ga", "Ga", "Ga", "Ga", "Ga", "Ga", "O", "O", "O", "O", "O", "O", "O", "O", "O", "Ga", "Ga", "Ga", "Ga", "O", "O", "O", "O", "O", "O", "O", "O", "O", "V", "V", "V", "V", "V", "V", "V", "V", "V", "V", "C", "C", "C", "C", "C", "C", "C", "C", "C", "C", "V", "V", "V", "V", "V", "V", "V", "V", "V", "V", "Al", "Al", "Al", "Al", "Al", "Al", "Al", "Al", "Al", "Al", "V", "V", "V", "V", "V", "V", "V", "V", "V", "V", "C", "C", "C", "C", "C", "C", "C", "C", "C", "C", "V", "V", "V", "V", "V", "V", "V", "V", "V", "V", "Al", "Al", "Al", "Al", "Al", "Al", "Al", "Al", "Al", "Al", "V", "V", "V", "V", "V", "V", "V", "V", "V", "V", "C", "C", "C", "C", "C", "C", "C", "C", "C", "C", "V", "V", "V", "V", "V", "V", "V", "V", "V", "V", "Al", "Al", "Al", "Al", "Al", "Al", "Al", "Al", "Al", "Al"], "cartesian_positions_angstrom": [[-9.079, 4.709, -14.843], [-6.636, 3.525, -14.834], [-1.78, 1.196, -14.812], [-6.609, 0.65, -14.809], [-9.071, 1.817, -14.806], [-4.207, 2.342, -14.794], [-1.768, 4.119, -14.793], [-4.198, 5.289, -14.787], [-11.51, 0.048, -14.795], [-11.503, 2.973, -14.786], [-7.447, 4.936, -13.768], [-5.022, 3.734, -13.745], [-7.448, 2.022, -13.728], [-2.57, 2.583, -13.715], [-0.15, 1.438, -13.701], [-9.896, 0.292, -13.698], [-2.584, 5.485, -13.664], [-9.886, 3.18, -13.66], [-5.011, 0.854, -13.661], [-0.139, 4.337, -13.661], [-8.256, 0.485, -12.62], [-3.445, 3.917, -12.6], [-8.207, 3.462, -12.598], [-0.97, 5.737, -12.577], [-5.844, 5.064, -12.563], [-0.986, 2.779, -12.56], [-5.863, 2.272, -12.524], [-10.686, 1.668, -12.523], [-3.36, 1.106, -12.518], [-10.607, 4.579, -12.515], [-8.928, 4.796, -11.397], [-4.208, 5.292, -11.338], [-6.685, 0.656, -11.354], [-6.706, 3.71, -11.313], [-1.641, 1.311, -11.257], [-4.336, 2.237, -11.223], [-1.731, 4.234, -11.202], [-11.873, 4.476, -10.376], [-9.492, 1.526, -10.344], [-0.111, 1.456, -10.262], [-7.482, 5.138, -10.041], [-3.055, 4.692, -9.943], [-4.982, 1.116, -9.786], [-0.11, 0.063, -9.146], [-8.848, 0.224, -9.098], [-0.051, 2.897, -9.043], [-9.076, 2.909, -9.006], [-6.006, 5.598, -8.958], [-3.331, 0.384, -8.964], [-5.894, 2.589, -8.864], [-3.102, 3.194, -8.829], [-7.523, 2.778, -7.957], [-10.572, 2.96, -7.88], [-1.542, 2.994, -7.809], [-4.571, 3.028, -7.641], [-9.087, 5.741, -7.152], [0.007, 0.004, -7.138], [-10.641, 4.589, -7.16], [-3.068, 0.054, -7.043], [-7.607, 4.423, -7.119], [-6.125, 5.697, -7.025], [-1.525, 4.643, -7.081], [-10.644, 1.371, -6.982], [-1.498, 1.405, -6.928], [-7.595, 1.286, -6.88], [-4.543, 1.389, -6.818], [-4.558, 4.603, -6.806], [-2.988, 0.168, -5.06], [0.012, 0.152, -5.117], [-9.141, 0.125, -5.134], [-6.12, 0.14, -5.073], [-3.038, 2.77, -4.931], [0.0, 2.77, -4.931], [-9.115, 2.77, -4.931], [-6.076, 2.77, -4.931], [-1.519, 1.561, -4.864], [-10.634, 1.561, -4.864], [-7.596, 1.561, -4.864], [-4.557, 1.561, -4.864], [-3.038, 4.38, -4.054], [0.0, 4.38, -4.054], [-9.115, 4.38, -4.054], [-6.076, 4.38, -4.054], [-1.519, 4.423, -3.02], [-10.634, 4.423, -3.02], [-7.596, 4.423, -3.02], [-4.557, 4.423, -3.02], [-1.519, 1.426, -2.931], [-10.634, 1.426, -2.931], [-7.596, 1.426, -2.931], [-4.557, 1.426, -2.931], [0.0, 1.469, -1.897], [-9.115, 1.469, -1.897], [-6.076, 1.469, -1.897], [-3.038, 1.469, -1.897], [-1.519, 4.288, -1.087], [-10.634, 4.288, -1.087], [-7.596, 4.288, -1.087], [-4.557, 4.288, -1.087], [0.0, 3.079, -1.02], [-9.115, 3.079, -1.02], [-6.076, 3.079, -1.02], [-3.038, 3.079, -1.02], [0.0, 5.69, -0.913], [-9.115, 5.69, -0.913], [-6.076, 5.69, -0.913], [-3.038, 5.69, -0.913], [-1.519, 4.504, 0.913], [-10.634, 4.504, 0.913], [-7.596, 4.504, 0.913], [-4.557, 4.504, 0.913], [-1.519, 1.308, 1.02], [-10.634, 1.308, 1.02], [-7.596, 1.308, 1.02], [-4.557, 1.308, 1.02], [0.0, 0.099, 1.087], [-9.115, 0.099, 1.087], [-6.076, 0.099, 1.087], [-3.038, 0.099, 1.087], [-1.519, 2.918, 1.897], [-10.634, 2.918, 1.897], [-7.596, 2.918, 1.897], [-4.557, 2.918, 1.897], [0.0, 2.961, 2.931], [-9.115, 2.961, 2.931], [-6.076, 2.961, 2.931], [-3.038, 2.961, 2.931], [0.0, 5.772, 3.02], [-9.115, 5.772, 3.02], [-6.076, 5.772, 3.02], [-3.038, 5.772, 3.02], [-10.634, 0.006, 4.054], [-7.596, 0.006, 4.054], [-4.557, 0.006, 4.054], [-1.519, 0.006, 4.054], [0.0, 2.826, 4.864], [-9.115, 2.826, 4.864], [-6.076, 2.826, 4.864], [-3.038, 2.826, 4.864], [-10.634, 1.616, 4.931], [-7.596, 1.616, 4.931], [-4.557, 1.616, 4.931], [-1.519, 1.616, 4.931], [-10.61, 4.231, 5.058], [-7.59, 4.233, 5.067], [-4.565, 4.227, 5.058], [-1.522, 4.222, 5.043], [-0.019, 3.069, 6.869], [-3.051, 3.065, 6.887], [-6.08, 3.049, 6.914], [-9.09, 3.044, 6.905], [-0.004, 5.644, 6.944], [-3.044, 5.645, 6.963], [-9.098, 5.646, 7.007], [-6.09, 5.651, 6.998], [-1.523, 4.45, 7.038], [-10.633, 4.449, 7.038], [-4.565, 4.452, 7.044], [-7.59, 4.436, 7.055], [-12.159, 1.455, 7.758], [-3.045, 1.453, 7.778], [-6.1, 1.455, 7.844], [-9.092, 1.454, 7.848], [-1.522, 1.493, 8.812], [-4.551, 1.451, 8.852], [-10.661, 1.505, 8.818], [-7.589, 1.462, 8.954], [-4.538, 4.34, 9.031], [-10.659, 4.345, 8.996], [-1.521, 4.341, 9.032], [-7.565, 4.342, 9.064], [-9.14, 4.426, 10.015], [-6.039, 4.296, 10.07], [0.003, 4.378, 10.056], [-3.025, 4.364, 10.074], [-1.515, 1.461, 10.686], [-10.667, 1.499, 10.694], [-4.512, 1.463, 10.727], [-7.69, 1.576, 10.879], [-3.019, 0.209, 10.979], [-0.044, 2.749, 11.022], [-0.021, 0.21, 10.995], [-9.198, 2.827, 10.98], [-5.913, 0.01, 11.209], [-3.012, 2.732, 11.033], [-9.186, 0.218, 10.957], [-6.001, 2.671, 10.983], [-7.469, 1.446, 12.794], [-10.606, 4.548, 13.123], [-1.629, 4.18, 13.222], [-7.316, 3.167, 13.461], [-6.789, 5.55, 13.056], [-6.215, 2.67, 15.003], [-8.653, 0.852, 15.131], [-8.617, 3.712, 14.997], [-1.401, 3.23, 15.024], [-6.151, 5.533, 14.953], [-1.346, 0.274, 15.07], [-11.071, 2.041, 15.092], [-11.052, 4.939, 15.067], [-3.745, 1.496, 15.071], [-0.513, 1.793, 16.131], [-10.248, 0.685, 16.171], [-5.33, 1.269, 16.129], [-2.966, 2.911, 16.194], [-0.547, 4.755, 16.204], [-5.49, 4.103, 16.195], [-10.257, 3.519, 16.187], [-2.896, 6.006, 16.211], [-7.853, 2.346, 16.218], [-7.869, 5.306, 16.181], [-4.585, 5.664, 17.297], [-11.885, 0.453, 17.381], [-2.167, 4.521, 17.341], [-4.594, 2.786, 17.351], [-2.162, 1.637, 17.374], [-11.876, 3.348, 17.367], [-7.003, 1.008, 17.357], [-7.002, 3.923, 17.363], [-9.446, 2.178, 17.406], [-9.448, 5.08, 17.376], [-3.78, 4.309, 18.409], [-11.078, 1.96, 18.446], [-11.067, 4.869, 18.443], [-1.338, 3.148, 18.44], [-1.359, 6.036, 18.464], [-3.814, 1.378, 18.452], [-6.199, 5.459, 18.442], [-8.621, 3.699, 18.454], [-6.204, 2.519, 18.448], [-8.636, 0.784, 18.457], [-2.988, 5.771, 20.621], [-2.979, 2.879, 20.617], [-5.413, 1.121, 20.628], [-5.406, 4.03, 20.619], [-7.836, 2.285, 20.627], [-10.272, 0.547, 20.625], [-7.836, 5.191, 20.626], [-10.268, 3.455, 20.622], [-0.548, 1.719, 20.626], [-0.548, 4.619, 20.621], [-1.345, 6.026, 22.805], [-1.346, 3.122, 22.804], [-3.775, 1.379, 22.806], [-3.776, 4.281, 22.806], [-6.206, 2.539, 22.808], [-8.636, 0.795, 22.806], [-6.205, 5.44, 22.808], [-8.636, 3.699, 22.806], [-11.067, 1.959, 22.805], [-11.066, 4.862, 22.806], [-2.156, 1.593, 23.94], [-2.156, 4.497, 23.94], [-4.586, 2.753, 23.942], [-4.586, 5.658, 23.941], [-7.018, 3.914, 23.943], [-9.448, 2.172, 23.941], [-7.017, 1.01, 23.942], [-9.448, 5.076, 23.941], [-11.879, 3.335, 23.94], [-11.879, 0.431, 23.94], [-2.964, 5.873, 25.078], [-2.964, 2.969, 25.079], [-5.395, 1.225, 25.079], [-5.395, 4.129, 25.08], [-7.826, 2.386, 25.08], [-10.257, 0.644, 25.079], [-7.826, 5.29, 25.08], [-10.257, 3.548, 25.079], [-0.534, 1.807, 25.078], [-0.534, 4.711, 25.078], [-1.332, 0.316, 27.26], [-1.332, 3.22, 27.26], [-3.763, 1.477, 27.259], [-3.763, 4.381, 27.259], [-6.194, 2.638, 27.26], [-8.625, 0.895, 27.26], [-6.194, 5.542, 27.26], [-8.625, 3.799, 27.26], [-11.055, 2.057, 27.26], [-11.055, 4.961, 27.26], [-2.968, 5.87, 29.443], [-2.968, 2.966, 29.442], [-5.399, 1.224, 29.443], [-5.399, 4.128, 29.442], [-7.829, 2.385, 29.444], [-10.259, 0.643, 29.445], [-7.829, 5.289, 29.444], [-10.259, 3.547, 29.445], [-0.536, 1.805, 29.444], [-0.536, 4.709, 29.445], [-2.156, 1.593, 30.578], [-2.156, 4.498, 30.579], [-4.588, 2.754, 30.578], [-4.588, 5.658, 30.578], [-7.017, 3.915, 30.579], [-9.447, 2.173, 30.582], [-7.017, 1.011, 30.58], [-9.447, 5.077, 30.581], [-11.878, 3.336, 30.582], [-11.878, 0.432, 30.581], [-1.344, 6.029, 31.717], [-1.345, 3.123, 31.716], [-3.776, 1.38, 31.714], [-3.776, 4.283, 31.714], [-6.205, 2.541, 31.718], [-8.632, 0.797, 31.719], [-6.206, 5.444, 31.719], [-8.632, 3.703, 31.719], [-11.064, 1.961, 31.718], [-11.064, 4.867, 31.718], [-2.987, 5.768, 33.891], [-2.984, 2.867, 33.893], [-5.414, 1.119, 33.897], [-5.409, 4.03, 33.901], [-7.843, 2.276, 33.901], [-10.26, 0.554, 33.896], [-7.838, 5.188, 33.906], [-10.263, 3.447, 33.894], [-0.544, 1.718, 33.897], [-0.55, 4.614, 33.888]]}, "structure_relaxed_in_r2scan": {"lattice_angstrom": [[0.0, 5.808, 0.0], [-12.153, 0.0, 0.0], [-4.426, 1.273, 50.836]], "species": ["V", "V", "V", "V", "V", "V", "V", "V", "V", "V", "C", "C", "C", "C", "C", "C", "C", "C", "C", "C", "V", "V", "V", "V", "V", "V", "V", "V", "V", "V", "O", "O", "O", "O", "O", "O", "O", "Ga", "Ga", "Al", "Ga", "Ga", "Ga", "O", "O", "O", "O", "O", "O", "O", "O", "Ga", "Ga", "Ga", "Ga", "Ga", "Ga", "O", "Ga", "O", "Ga", "O", "O", "O", "O", "O", "O", "O", "O", "O", "O", "O", "O", "O", "O", "Ga", "Ga", "Ga", "Ga", "Ga", "Ga", "Ga", "Ga", "O", "O", "O", "O", "O", "O", "O", "O", "Ga", "Ga", "Ga", "Ga", "Ga", "Ga", "Ga", "Ga", "O", "O", "O", "O", "O", "O", "O", "O", "O", "O", "O", "O", "O", "O", "O", "O", "Ga", "Ga", "Ga", "Ga", "Ga", "Ga", "Ga", "Ga", "O", "O", "O", "O", "O", "O", "O", "O", "Ga", "Ga", "Ga", "Ga", "Ga", "Ga", "Ga", "Ga", "O", "O", "O", "O", "O", "O", "O", "O", "O", "O", "O", "O", "O", "O", "O", "O", "Ga", "Ga", "Ga", "Ga", "Ga", "Ga", "Ga", "Ga", "O", "O", "O", "O", "O", "O", "O", "O", "Ga", "Ga", "Ga", "Ga", "Ga", "Ga", "Ga", "Ga", "O", "O", "O", "O", "O", "O", "O", "O", "O", "Ga", "Ga", "Ga", "Ga", "O", "O", "O", "O", "O", "O", "O", "O", "O", "V", "V", "V", "V", "V", "V", "V", "V", "V", "V", "C", "C", "C", "C", "C", "C", "C", "C", "C", "C", "V", "V", "V", "V", "V", "V", "V", "V", "V", "V", "Al", "Al", "Al", "Al", "Al", "Al", "Al", "Al", "Al", "Al", "V", "V", "V", "V", "V", "V", "V", "V", "V", "V", "C", "C", "C", "C", "C", "C", "C", "C", "C", "C", "V", "V", "V", "V", "V", "V", "V", "V", "V", "V", "Al", "Al", "Al", "Al", "Al", "Al", "Al", "Al", "Al", "Al", "V", "V", "V", "V", "V", "V", "V", "V", "V", "V", "C", "C", "C", "C", "C", "C", "C", "C", "C", "C", "V", "V", "V", "V", "V", "V", "V", "V", "V", "V", "Al", "Al", "Al", "Al", "Al", "Al", "Al", "Al", "Al", "Al"], "cartesian_positions_angstrom": [[-9.068, 4.774, -14.825], [-6.623, 3.579, -14.813], [-1.766, 1.227, -14.79], [-6.597, 0.697, -14.793], [-9.063, 1.878, -14.771], [-4.195, 2.377, -14.749], [-1.758, 4.147, -14.785], [-4.211, 5.318, -14.763], [-11.494, 0.077, -14.776], [-11.498, 3.009, -14.763], [-7.446, 4.979, -13.771], [-5.018, 3.769, -13.715], [-7.44, 2.08, -13.729], [-2.564, 2.636, -13.701], [-0.135, 1.473, -13.686], [-9.894, 0.351, -13.682], [-2.573, 5.525, -13.687], [-9.894, 3.228, -13.648], [-5.006, 0.901, -13.663], [-0.133, 4.372, -13.64], [-8.249, 0.528, -12.618], [-3.412, 4.034, -12.616], [-8.214, 3.533, -12.602], [-0.972, 5.786, -12.574], [-5.862, 5.135, -12.553], [-0.998, 2.785, -12.543], [-5.859, 2.296, -12.514], [-10.689, 1.728, -12.492], [-3.347, 1.146, -12.488], [-10.592, 4.631, -12.503], [-8.93, 4.865, -11.39], [-4.201, 5.335, -11.277], [-6.674, 0.701, -11.278], [-6.703, 3.773, -11.293], [-1.64, 1.344, -11.221], [-4.362, 2.222, -11.177], [-1.726, 4.252, -11.168], [-11.842, 4.474, -10.394], [-9.48, 1.559, -10.346], [-0.064, 1.426, -10.276], [-7.502, 5.132, -10.029], [-3.025, 4.718, -9.916], [-5.036, 1.078, -9.814], [-0.145, 0.053, -9.107], [-8.843, 0.229, -9.057], [-0.056, 2.857, -8.978], [-9.042, 2.925, -8.959], [-6.037, 5.568, -8.919], [-3.357, 0.374, -8.903], [-5.913, 2.573, -8.819], [-3.08, 3.211, -8.805], [-7.518, 2.792, -7.903], [-10.575, 2.95, -7.903], [-1.537, 2.988, -7.796], [-4.556, 3.016, -7.662], [-9.086, 5.742, -7.158], [-0.003, 0.006, -7.153], [-10.645, 4.585, -7.128], [-3.072, 0.031, -7.028], [-7.607, 4.43, -7.035], [-6.117, 5.685, -7.009], [-1.522, 4.627, -7.007], [-10.644, 1.371, -6.947], [-1.52, 1.402, -6.884], [-7.584, 1.283, -6.838], [-4.544, 1.38, -6.785], [-4.556, 4.575, -6.767], [-3.002, 0.175, -5.02], [0.016, 0.159, -5.078], [-9.143, 0.139, -5.084], [-6.104, 0.157, -5.02], [-3.038, 2.77, -4.931], [0.0, 2.77, -4.931], [-9.115, 2.77, -4.931], [-6.076, 2.77, -4.931], [-1.519, 1.561, -4.864], [-10.634, 1.561, -4.864], [-7.596, 1.561, -4.864], [-4.557, 1.561, -4.864], [-3.038, 4.38, -4.054], [0.0, 4.38, -4.054], [-9.115, 4.38, -4.054], [-6.076, 4.38, -4.054], [-1.519, 4.423, -3.02], [-10.634, 4.423, -3.02], [-7.596, 4.423, -3.02], [-4.557, 4.423, -3.02], [-1.519, 1.426, -2.931], [-10.634, 1.426, -2.931], [-7.596, 1.426, -2.931], [-4.557, 1.426, -2.931], [0.0, 1.469, -1.897], [-9.115, 1.469, -1.897], [-6.076, 1.469, -1.897], [-3.038, 1.469, -1.897], [-1.519, 4.288, -1.087], [-10.634, 4.288, -1.087], [-7.596, 4.288, -1.087], [-4.557, 4.288, -1.087], [0.0, 3.079, -1.02], [-9.115, 3.079, -1.02], [-6.076, 3.079, -1.02], [-3.038, 3.079, -1.02], [0.0, 5.69, -0.913], [-9.115, 5.69, -0.913], [-6.076, 5.69, -0.913], [-3.038, 5.69, -0.913], [-1.519, 4.504, 0.913], [-10.634, 4.504, 0.913], [-7.596, 4.504, 0.913], [-4.557, 4.504, 0.913], [-1.519, 1.308, 1.02], [-10.634, 1.308, 1.02], [-7.596, 1.308, 1.02], [-4.557, 1.308, 1.02], [0.0, 0.099, 1.087], [-9.115, 0.099, 1.087], [-6.076, 0.099, 1.087], [-3.038, 0.099, 1.087], [-1.519, 2.918, 1.897], [-10.634, 2.918, 1.897], [-7.596, 2.918, 1.897], [-4.557, 2.918, 1.897], [0.0, 2.961, 2.931], [-9.115, 2.961, 2.931], [-6.076, 2.961, 2.931], [-3.038, 2.961, 2.931], [0.0, 5.772, 3.02], [-9.115, 5.772, 3.02], [-6.076, 5.772, 3.02], [-3.038, 5.772, 3.02], [-10.634, 0.006, 4.054], [-7.596, 0.006, 4.054], [-4.557, 0.006, 4.054], [-1.519, 0.006, 4.054], [0.0, 2.826, 4.864], [-9.115, 2.826, 4.864], [-6.076, 2.826, 4.864], [-3.038, 2.826, 4.864], [-10.634, 1.616, 4.931], [-7.596, 1.616, 4.931], [-4.557, 1.616, 4.931], [-1.519, 1.616, 4.931], [-10.617, 4.223, 5.035], [-7.595, 4.223, 5.038], [-4.572, 4.222, 5.036], [-1.525, 4.218, 5.023], [-0.002, 3.052, 6.847], [-3.05, 3.04, 6.857], [-6.086, 3.035, 6.885], [-9.094, 3.04, 6.883], [-0.005, 5.632, 6.913], [-3.043, 5.627, 6.918], [-9.098, 5.638, 6.98], [-6.085, 5.639, 6.966], [-1.523, 4.432, 7.043], [-10.631, 4.442, 7.044], [-4.562, 4.435, 7.051], [-7.589, 4.429, 7.067], [-12.16, 1.438, 7.757], [-3.055, 1.428, 7.774], [-6.102, 1.438, 7.843], [-9.087, 1.443, 7.845], [-1.527, 1.467, 8.775], [-4.558, 1.422, 8.823], [-10.652, 1.487, 8.786], [-7.589, 1.455, 8.922], [-4.536, 4.336, 8.998], [-10.658, 4.354, 8.978], [-1.52, 4.336, 8.991], [-7.569, 4.353, 9.047], [-9.14, 4.412, 10.031], [-6.031, 4.3, 10.074], [-0.008, 4.357, 10.059], [-3.022, 4.338, 10.075], [-1.513, 1.449, 10.671], [-10.675, 1.477, 10.672], [-4.518, 1.422, 10.714], [-7.698, 1.567, 10.872], [-3.011, 0.2, 10.902], [-0.027, 2.71, 10.93], [-0.011, 0.194, 10.931], [-9.203, 2.793, 10.934], [-5.935, 0.002, 11.205], [-3.024, 2.686, 10.938], [-9.185, 0.225, 10.914], [-6.012, 2.642, 10.898], [-7.486, 1.468, 12.774], [-10.933, 4.213, 13.285], [-2.218, 4.549, 13.707], [-7.362, 3.164, 13.551], [-6.82, 5.562, 13.107], [-6.217, 2.641, 15.012], [-8.622, 0.844, 15.129], [-8.624, 3.671, 15.002], [-1.375, 3.243, 15.067], [-6.12, 5.529, 14.927], [-1.344, 0.231, 15.069], [-11.053, 2.055, 15.1], [-11.054, 4.91, 15.091], [-3.74, 1.471, 15.105], [-0.517, 1.784, 16.16], [-10.222, 0.672, 16.2], [-5.339, 1.223, 16.141], [-2.947, 2.912, 16.217], [-0.535, 4.718, 16.254], [-5.45, 4.1, 16.195], [-10.26, 3.486, 16.227], [-2.911, 5.957, 16.249], [-7.844, 2.329, 16.263], [-7.858, 5.292, 16.213], [-4.575, 5.641, 17.339], [-11.865, 0.432, 17.401], [-2.146, 4.503, 17.404], [-4.582, 2.761, 17.368], [-2.147, 1.603, 17.399], [-11.865, 3.32, 17.413], [-6.993, 0.975, 17.39], [-6.981, 3.902, 17.377], [-9.44, 2.145, 17.441], [-9.433, 5.055, 17.399], [-3.774, 4.277, 18.414], [-11.068, 1.93, 18.462], [-11.047, 4.85, 18.455], [-1.322, 3.113, 18.456], [-1.325, 6.033, 18.479], [-3.796, 1.363, 18.448], [-6.194, 5.416, 18.445], [-8.61, 3.664, 18.445], [-6.191, 2.495, 18.445], [-8.62, 0.752, 18.465], [-2.968, 5.737, 20.658], [-2.961, 2.84, 20.656], [-5.392, 1.089, 20.661], [-5.386, 3.992, 20.653], [-7.814, 2.254, 20.667], [-10.255, 0.511, 20.667], [-7.818, 5.148, 20.666], [-10.245, 3.419, 20.662], [-0.53, 1.686, 20.671], [-0.525, 4.585, 20.66], [-1.329, 6.029, 22.828], [-1.328, 3.128, 22.827], [-3.759, 1.384, 22.826], [-3.76, 4.287, 22.83], [-6.188, 2.545, 22.829], [-8.62, 0.8, 22.832], [-6.189, 5.446, 22.827], [-8.62, 3.704, 22.832], [-11.05, 1.963, 22.832], [-11.051, 4.867, 22.831], [-2.147, 1.603, 23.959], [-2.148, 4.508, 23.961], [-4.577, 2.765, 23.961], [-4.577, 5.669, 23.959], [-7.008, 3.925, 23.962], [-9.438, 2.182, 23.963], [-7.007, 1.021, 23.959], [-9.439, 5.086, 23.963], [-11.87, 3.345, 23.961], [-11.871, 0.441, 23.962], [-2.966, 5.888, 25.092], [-2.966, 2.982, 25.093], [-5.397, 1.24, 25.091], [-5.396, 4.144, 25.093], [-7.826, 2.4, 25.095], [-10.258, 0.658, 25.094], [-7.827, 5.304, 25.092], [-10.259, 3.562, 25.093], [-0.537, 1.821, 25.094], [-0.537, 4.724, 25.093], [-1.337, 0.366, 27.26], [-1.337, 3.27, 27.262], [-3.766, 1.529, 27.261], [-3.766, 4.433, 27.259], [-6.196, 2.69, 27.26], [-8.628, 0.946, 27.261], [-6.196, 5.594, 27.26], [-8.628, 3.851, 27.259], [-11.059, 2.108, 27.259], [-11.059, 5.013, 27.26], [-2.966, 5.886, 29.43], [-2.968, 2.984, 29.429], [-5.396, 1.239, 29.426], [-5.396, 4.143, 29.427], [-7.826, 2.401, 29.427], [-10.26, 0.659, 29.426], [-7.827, 5.304, 29.427], [-10.258, 3.563, 29.425], [-0.536, 1.821, 29.427], [-0.536, 4.726, 29.427], [-2.148, 1.603, 30.558], [-2.147, 4.508, 30.562], [-4.579, 2.763, 30.56], [-4.578, 5.668, 30.56], [-7.008, 3.924, 30.558], [-9.438, 2.182, 30.557], [-7.007, 1.021, 30.558], [-9.439, 5.087, 30.555], [-11.871, 3.346, 30.557], [-11.87, 0.442, 30.56], [-1.328, 6.033, 31.694], [-1.329, 3.124, 31.69], [-3.76, 1.385, 31.692], [-3.762, 4.288, 31.693], [-6.19, 2.543, 31.692], [-8.62, 0.8, 31.688], [-6.19, 5.446, 31.689], [-8.62, 3.705, 31.687], [-11.05, 1.966, 31.689], [-11.049, 4.868, 31.688], [-2.966, 5.735, 33.86], [-2.956, 2.838, 33.867], [-5.39, 1.084, 33.858], [-5.389, 3.987, 33.861], [-7.821, 2.245, 33.858], [-10.248, 0.525, 33.848], [-7.819, 5.155, 33.862], [-10.241, 3.425, 33.854], [-0.527, 1.689, 33.858], [-0.532, 4.582, 33.848]]}}], "notes_on_the_results": {"notes": ["in cell 1 the two interfaces together hold much more O than the semiconductor's formula gives, as the search could add and remove atoms; a real contact with less O to draw on could have another barrier", "at electron barriers under 0.31 eV the Fermi level is inside r²SCAN's own conduction band, whose electrons may hold the barrier up", "a negative interface energy may mean that the two crystals gain by reacting, or may come from where a free chemical potential was put in its range. The barrier is that of the arrangements found, and another search could give a different one", "the search could add or remove atoms at the chemical potentials given, as if from a reservoir, and the interface energy includes what that gained; had the two crystals been their only source, with pure elements left over, the same cells would give 1.70 J/m², or less if those elements reacted in turn", "the valence edge is the highest level on the k-mesh, without spin–orbit coupling, so the gap and the hole barrier may be a little over this method's converged values"]}, "run_times": ["structure search with the learned potential PET-MAD (321 atoms): 1,105 s on 16 vCPUs (Intel Xeon).", "r²SCAN relaxation (321 atoms): 1,329 s on 60 vCPUs (Intel Xeon).", "r²SCAN single point (321 atoms): 1,760 s on 60 vCPUs (Intel Xeon)."]}